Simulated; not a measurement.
{"series": "direct exchange between the top two layers, as the top layers change (dopant: Sn; crystal: Si; face: (001)-2×1; cover: none)", "what_changes": "the top layers", "about": "These values are gathered from the members' own records, and the series may have further members that aren't given here. A pair of members is compared in the methods that have both. The methods disagree on it if two put it in opposite orders, each by more than any stated margin, and it's otherwise too close to tell if one is within that margin. Signs are counted likewise. A percentage is null where the mean size is within the margin. Agreement between methods doesn't show that they're right.", "quantities": [{"quantity": "the barrier from the lowest earlier minimum on the surface to the saddle, in eV", "methods_and_checks": ["Plane-wave PAW DFT on slabs in the DFT code, with no zero-point terms. A learned potential proposed the structures, r²SCAN+rVV10 converged them, and any other method is a single point on those. This sort of step hasn't been checked against measurements. Where 17 of our saddles' energies from the gas were set against experiments, mostly for small molecules on silicon and metals, r²SCAN+rVV10 was off by 0.38 eV on average (70% of their mean size), and too low in 16. On the same structures the error was 0.30 eV (55%) in rev-vdW-DF2, 0.28 eV (51%) in RPBE. RPBE has no dispersion term, so can put a state that dispersion binds, as it does a large adsorbed molecule, far too high. The methods' agreement is therefore also counted without it."], "members": [{"member": "the crystal's own", "note": "Its own record lists a doubt. In one of its states a bare dimer is flat, and the methods disagree on what that costs.", "r²SCAN+rVV10": 1.12, "HSE06-D3(BJ)": 1.17, "rev-vdW-DF2": 0.85, "RPBE": 0.88}, {"member": "with its top layer of Ge", "note": "Its own record lists a doubt. In one of its states a bare dimer is flat, and the methods disagree on what that costs.", "r²SCAN+rVV10": 1.2, "HSE06-D3(BJ)": 1.28, "rev-vdW-DF2": 0.99, "RPBE": 1.08}], "agreement": {"margin": 0.03, "all methods but RPBE": {"on_each_member's_sign": {"agree": 2, "disagree": 0}, "on_each_pair's_order": {"agree": 1, "disagree": 0}}, "all methods": {"on_each_member's_sign": {"agree": 2, "disagree": 0}, "on_each_pair's_order": {"agree": 1, "disagree": 0}}, "HSE06-D3(BJ) against r²SCAN+rVV10": {"on_each_member's_sign": {"agree": 2, "disagree": 0}, "on_each_pair's_order": {"agree": 1, "disagree": 0}, "mean_difference": 0.065, "mean_absolute_difference_as_percent_of_the_mean_size": 5.6, "mean_absolute_difference_in_changes_between_members_as_percent_of_their_mean_size": 37.5}, "rev-vdW-DF2 against r²SCAN+rVV10": {"on_each_member's_sign": {"agree": 2, "disagree": 0}, "on_each_pair's_order": {"agree": 1, "disagree": 0}, "mean_difference": -0.24, "mean_absolute_difference_as_percent_of_the_mean_size": 20.7, "mean_absolute_difference_in_changes_between_members_as_percent_of_their_mean_size": 75.0}, "RPBE against r²SCAN+rVV10": {"on_each_member's_sign": {"agree": 2, "disagree": 0}, "on_each_pair's_order": {"agree": 1, "disagree": 0}, "mean_difference": -0.18, "mean_absolute_difference_as_percent_of_the_mean_size": 15.5, "mean_absolute_difference_in_changes_between_members_as_percent_of_their_mean_size": 150.0}}}, {"quantity": "the largest rise on the whole way from the reactants to the products, any desorption included, in eV", "methods_and_checks": ["Plane-wave PAW DFT on slabs in the DFT code, with no zero-point terms. A learned potential proposed the structures, r²SCAN+rVV10 converged them, and any other method is a single point on those. This sort of step hasn't been checked against measurements. Where 17 of our saddles' energies from the gas were set against experiments, mostly for small molecules on silicon and metals, r²SCAN+rVV10 was off by 0.38 eV on average (70% of their mean size), and too low in 16. On the same structures the error was 0.30 eV (55%) in rev-vdW-DF2, 0.28 eV (51%) in RPBE. RPBE has no dispersion term, so can put a state that dispersion binds, as it does a large adsorbed molecule, far too high. The methods' agreement is therefore also counted without it."], "members": [{"member": "the crystal's own", "note": "Its own record lists a doubt. In one of its states a bare dimer is flat, and the methods disagree on what that costs.", "r²SCAN+rVV10": 1.12, "HSE06-D3(BJ)": 1.17, "rev-vdW-DF2": 0.85, "RPBE": 0.88}, {"member": "with its top layer of Ge", "note": "Its own record lists a doubt. In one of its states a bare dimer is flat, and the methods disagree on what that costs.", "r²SCAN+rVV10": 1.2, "HSE06-D3(BJ)": 1.28, "rev-vdW-DF2": 0.99, "RPBE": 1.08}], "agreement": {"margin": 0.03, "all methods but RPBE": {"on_each_member's_sign": {"agree": 2, "disagree": 0}, "on_each_pair's_order": {"agree": 1, "disagree": 0}}, "all methods": {"on_each_member's_sign": {"agree": 2, "disagree": 0}, "on_each_pair's_order": {"agree": 1, "disagree": 0}}, "HSE06-D3(BJ) against r²SCAN+rVV10": {"on_each_member's_sign": {"agree": 2, "disagree": 0}, "on_each_pair's_order": {"agree": 1, "disagree": 0}, "mean_difference": 0.065, "mean_absolute_difference_as_percent_of_the_mean_size": 5.6, "mean_absolute_difference_in_changes_between_members_as_percent_of_their_mean_size": 37.5}, "rev-vdW-DF2 against r²SCAN+rVV10": {"on_each_member's_sign": {"agree": 2, "disagree": 0}, "on_each_pair's_order": {"agree": 1, "disagree": 0}, "mean_difference": -0.24, "mean_absolute_difference_as_percent_of_the_mean_size": 20.7, "mean_absolute_difference_in_changes_between_members_as_percent_of_their_mean_size": 75.0}, "RPBE against r²SCAN+rVV10": {"on_each_member's_sign": {"agree": 2, "disagree": 0}, "on_each_pair's_order": {"agree": 1, "disagree": 0}, "mean_difference": -0.18, "mean_absolute_difference_as_percent_of_the_mean_size": 15.5, "mean_absolute_difference_in_changes_between_members_as_percent_of_their_mean_size": 150.0}}}, {"quantity": "the reaction energy, in eV", "methods_and_checks": ["Plane-wave PAW DFT on slabs in the DFT code, with no zero-point terms. A learned potential proposed the structures, r²SCAN+rVV10 converged them, and any other method is a single point on those. This sort of step hasn't been checked against measurements. Where 17 of our saddles' energies from the gas were set against experiments, mostly for small molecules on silicon and metals, r²SCAN+rVV10 was off by 0.38 eV on average (70% of their mean size), and too low in 16. On the same structures the error was 0.30 eV (55%) in rev-vdW-DF2, 0.28 eV (51%) in RPBE. RPBE has no dispersion term, so can put a state that dispersion binds, as it does a large adsorbed molecule, far too high. The methods' agreement is therefore also counted without it."], "members": [{"member": "the crystal's own", "note": "Its own record lists a doubt. In one of its states a bare dimer is flat, and the methods disagree on what that costs.", "r²SCAN+rVV10": -0.7, "HSE06-D3(BJ)": -0.67, "rev-vdW-DF2": -0.75, "RPBE": -0.78}, {"member": "with its top layer of Ge", "note": "Its own record lists a doubt. In one of its states a bare dimer is flat, and the methods disagree on what that costs.", "r²SCAN+rVV10": -0.39, "HSE06-D3(BJ)": -0.36, "rev-vdW-DF2": -0.37, "RPBE": -0.38}], "agreement": {"margin": 0.03, "all methods but RPBE": {"on_each_member's_sign": {"agree": 2, "disagree": 0}, "on_each_pair's_order": {"agree": 1, "disagree": 0}}, "all methods": {"on_each_member's_sign": {"agree": 2, "disagree": 0}, "on_each_pair's_order": {"agree": 1, "disagree": 0}}, "HSE06-D3(BJ) against r²SCAN+rVV10": {"on_each_member's_sign": {"agree": 2, "disagree": 0}, "on_each_pair's_order": {"agree": 1, "disagree": 0}, "mean_difference": 0.03, "mean_absolute_difference_as_percent_of_the_mean_size": 5.5, "mean_absolute_difference_in_changes_between_members_as_percent_of_their_mean_size": 0.0}, "rev-vdW-DF2 against r²SCAN+rVV10": {"on_each_member's_sign": {"agree": 2, "disagree": 0}, "on_each_pair's_order": {"agree": 1, "disagree": 0}, "mean_difference": -0.015, "mean_absolute_difference_as_percent_of_the_mean_size": 6.4, "mean_absolute_difference_in_changes_between_members_as_percent_of_their_mean_size": 22.6}, "RPBE against r²SCAN+rVV10": {"on_each_member's_sign": {"agree": 2, "disagree": 0}, "on_each_pair's_order": {"agree": 1, "disagree": 0}, "mean_difference": -0.035, "mean_absolute_difference_as_percent_of_the_mean_size": 8.3, "mean_absolute_difference_in_changes_between_members_as_percent_of_their_mean_size": 29.0}}}]}